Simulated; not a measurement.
{"formula": "Hf2Pd2AlSb", "space_group": "I-42d", "property": "point defect", "of": {"defect": "Hf vacancy"}, "method": {"name": "r²SCAN supercell at one k-point, searched from several starting structures in PBEsol, corrected for its size, and set against HSE06's band edges", "program": "VASP 6.6.1, with our DFT code for the band edges and the permittivity, and pydefect 0.10.1 for the correction"}, "notes": ["Charges from +4 to −4 were calculated, in a supercell of 60 atoms whose images lie 11.7 Å apart. There, at one mean-value k-point, away from Γ, VASP relaxed 24 defect structures with PBEsol, and then, with r²SCAN, the best at each charge that the defect held. A relaxation stops, often at its first step in the second functional, once it is predicted to gain under 4 meV more in the first or 8 meV in the second, and that gain is counted. One that runs out of steps may have up to 50 meV left. The size correction (after Kumagai and Oba) uses a static permittivity of 22 to 23 by axis.", "The remaining notes are on the crystal's structure and ground state.", "In an intermetallic compound, boride, carbide or silicide of a transition metal, the gap in r²SCAN can be too wide as well as too narrow."], "caution": "Some of these results are doubtful; see the notes after them.", "structure": {"cell": {"a": 6.245, "c": 12.492}, "sites": [["Hf", "8c", 0, 0, 0.2449], ["Pd", "8d", 0.2425, 0.25, 0.125], ["Al", "4a", 0, 0, 0], ["Sb", "4b", 0, 0, 0.5]], "relaxed_in": "r²SCAN", "starting_structure": "a calculated one from the Open Quantum Materials Database"}, "values": {"host_band_gap_eV": 0.69, "stable_charges": [0, -2, -3], "further_charges_may_be_stable": true, "transition_levels": [{"charges": "0/-2", "above_valence_band_eV": 0.24, "below_conduction_band_eV": 0.45}, {"charges": "-2/-3", "above_valence_band_eV": 0.57, "below_conduction_band_eV": 0.12}], "formation_energy_with_fermi_level_at_valence_band_top_eV": {"0": 3.9, "-1": 4.16, "-2": 4.38, "-3": 4.95, "-4": 5.7}, "formation_energy_with_fermi_level_in_mid_gap_eV": 3.69, "growth_for_these_energies": {"favours_the_defect": "most", "chemical_potentials_from_elements_at_0_K_eV": {"Hf": -0.49}, "in_equilibrium_with": ["solid HfSb from the Materials Project", "solid PdAl from the Materials Project", "solid HfPd₃ from the Materials Project"]}, "opposite_growth": {"chemical_potentials_from_elements_at_0_K_eV": {"Hf": -0.39}, "in_equilibrium_with": ["solid HfPd₃ from the Materials Project", "solid HfPdAl (structure by analogy)", "solid Hf₁₀PdSb₅ (structure by analogy)"], "adds_to_formation_energy_eV": 0.1}, "unpaired_electrons": {"0": null, "-2": 0, "-3": 1}}, "ground_state": {"method": "r²SCAN", "program": "our DFT code", "energy_above_hull_meV_per_atom": 0, "magnetic_order": "none"}, "notes_on_the_results": {"notes": ["Aligned by the mean electrostatic potential, HSE06's valence-band top lies 0.12 eV below r²SCAN's, and its conduction-band bottom 0.02 eV below r²SCAN's, whose gap is 0.59 eV with the supercell's settings. These values leave out spin–orbit coupling, which narrows the ground state's gap by 0.02 eV. Unless it is said below, a deep level stays put while those edges move, so its depth changes by that edge's shift.", "The level (0/−2) takes more than one electron at once, but there the charge −1 lies 0.02 eV higher, so near that a negative U isn't shown. At a charge of 0 the hole has a wide orbital made of the band's own states, so that hole's energy is counted from the valence-band top, and moves with it from r²SCAN to HSE06.", "At a charge of 0, its 4 nearest Pd (at first 2.64 to 2.77 Å away) move by under 0.05 Å on average, its 3 nearest Al (at first 3.06 to 3.12 Å away) move about 0.05 Å outwards, and its 3 nearest Sb (at first 3.12 to 3.19 Å away) move about 0.05 Å inwards. At a charge of −2, its 4 nearest Pd (at first 2.64 to 2.77 Å away) move about 0.1 Å outwards, its 3 nearest Al (at first 3.06 to 3.12 Å away) move by under 0.05 Å on average, and its 3 nearest Sb (at first 3.12 to 3.19 Å away) move about 0.1 Å inwards. At a charge of −3, with one unpaired electron, its 4 nearest Pd (at first 2.64 to 2.77 Å away) move about 0.1 Å outwards, its 3 nearest Al (at first 3.06 to 3.12 Å away) move about 0.05 Å inwards, and its 3 nearest Sb (at first 3.12 to 3.19 Å away) move about 0.1 Å inwards.", "The spin isn't settled, since with two unpaired electrons the charge of 0 lies only about 0.07 eV higher than with none. This method has missed carriers that trap themselves on low-spin Co in its oxides, so it may miss one on Pd here, and a level near a band edge may in truth be deeper. That near the conduction-band bottom, and at so high a charge, (−2/−3) may not lie in the gap at all, given the error of the correction for the cell's size.", "These numbers aren't settled, and are only for information. With the Fermi level at the valence-band top, the formation energy came out at 4.07 eV at a charge of +2 and 3.97 eV at +1.", "With the Fermi level at the valence-band top, the formation energy is 4.67 eV at a charge of +4 and 4.29 eV at +3. By these runs those charges are never stable, and in a larger cell the defect may not keep them.", "The size correction reaches 1.9 eV, so the energy at a charge of −4 is less sure. Each charge's spin was chosen at a k-point that splits degenerate levels, and in PBEsol unless another came close there, so a higher one may be the true one."], "on_the_method": {"known_error": "This sort of defect wasn't checked systematically, but donors' levels deeper than 0.1 eV were 0.4 eV from measured ones on average, and anion vacancies' 0.6 eV; formation energies were 0.5 eV off for Schottky and Frenkel pairs, nearly all in halides, and a like calculation of neutral oxygen vacancies was 0.8 eV off."}}, "run_times": {"this_property": ["Our DFT code, r²SCAN single point (12 atoms, 36 k-points): 18 s on 4 vCPUs (Intel Xeon).", "Our DFT code, HSE06 single point with band energies (12 atoms, 75 k-points, bands at 5 k-points): 4.8 min on 16 vCPUs (Intel Xeon).", "Our DFT code, r²SCAN single point with band energies (12 atoms, 75 k-points, bands at 4 k-points): 27 s on 4 vCPUs (Intel Xeon).", "Our DFT code, r²SCAN DFPT Γ-point phonons, permittivity and Born charges with their ground state (12 atoms, 147 k-points, further k-points of its own for the field's response): 4.9 min on 16 vCPUs (Intel Xeon).", "pydefect, finite-size charge corrections, 31 runs: 2 to 3 s each on 4 vCPUs (Intel Xeon), summing to 64 s.", "Its runs, timed or not, include those on the perfect crystal, and any on an element, but not those behind its hull of competing phases."]}}